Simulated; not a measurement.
{"formula": "Sc10Ge3Bi3", "space_group": "P-62m", "property": "orbital make-up of the electronic states", "method": {"name": "r²SCAN, with Löwdin's projections of the states", "program": "our DFT code", "known_error": "In our tests on 61 crystals, our DFT code and VASP agreed within 0.05 eV on a centre and 1 point on a share nine times in ten, but another choice of orbitals often changes a share by 10 to 60% of itself, and typically moves a centre by 0.1 eV, or by 0.3 for an early metal's d and 0.7 for a metal's p."}, "notes": ["Our DFT code projects the states on free atoms' orbitals, made orthogonal by Löwdin's method, and our own script averages over energy, so counts and shares are approximate.", "A shell's centre is the mean energy of the middle 80% of its filled states, over all its element's atoms, and its marks are the means around their 10% and 90% points. Its count includes its share of the bonds, so a formally empty shell has one too.", "Energies are from the Fermi level, and states are counted down to −17 eV. A shell may have gaps between its marks, so its centre is a mean and needn't be a level. Weight in a distant band can pull a mark far out, and the centre too.", "Densities of states are of both spins, and are converged to about 5%, except beside narrow peaks and in dips. Those at the Fermi level are averaged over about 0.1 eV, so beside a steep edge they take in its tail.", "The rest of the states lies in shells that aren't named, such as most elements' outer s, or in no orbital, as between the atoms. Most metals' empty p shells aren't projected on, so their neighbours' counts and shares take in part of that weight.", "The d shell of Sc is wide enough to take in part of the neighbours' states, so its weight in the filled states and at the Fermi level can be too high.", "These states are calculated without spin–orbit coupling, which would split Bi 6p."], "caution": "The crystal's structure or ground state is in some doubt; see the notes after the results.", "structure": {"cell": {"a": 8.292, "c": 5.963}, "sites": [["Sc", "3f", 0.2425, 0, 0], ["Sc", "3g", 0.7614, 0, 0.5], ["Sc", "4h", "1/3", "2/3", 0.2354], ["Ge", "3f", 0.6157, 0, 0], ["Bi", "3g", 0.3954, 0, 0.5]], "relaxed_in": "r²SCAN", "starting_structure": "a calculated one from the Alexandria database"}, "values": {"filled_shells": {"Sc 3d": {"electrons_per_atom": 1.9, "centre_eV": -1.65, "lower_mark_eV": -5.2, "upper_mark_eV": -0.2}, "Ge 4s": {"electrons_per_atom": 1.5, "centre_eV": -8.7, "lower_mark_eV": -9.0, "upper_mark_eV": -6.6}, "Ge 4p": {"electrons_per_atom": 3.4, "centre_eV": -2.48, "lower_mark_eV": -4.4, "upper_mark_eV": -1.3}, "Bi 6s": {"electrons_per_atom": 1.6, "centre_eV": -11.97, "lower_mark_eV": -12.3, "upper_mark_eV": -9.9}, "Bi 6p": {"electrons_per_atom": 3.9, "centre_eV": -3.49, "lower_mark_eV": -4.9, "upper_mark_eV": -1.8}}, "states_at_the_fermi_level_per_eV_per_atom": 0.76, "mean_states_per_eV_per_atom_in_ranges_from_the_fermi_level": {"−1.5 to 0 eV": 0.55, "−0.3 to 0 eV": 0.68, "0 to 0.3 eV": 0.67, "0 to 1.5 eV": 0.91}, "shares_at_the_fermi_level_percent": {"Sc 3d": 90, "Ge 4p": 2, "Bi 6p": 1, "the rest": 7}, "states_at_the_fermi_level_per_eV_per_atom_of_its_element": {"Sc 3d": 1.09, "Ge 4s": 0.003, "Ge 4p": 0.066, "Bi 6s": 0.004, "Bi 6p": 0.055}}, "ground_state": {"method": "r²SCAN", "program": "our DFT code", "energy_above_hull_meV_per_atom": 55, "magnetic_order": "antiferromagnetic", "kind_of_order_is_decided_in_this_method": false}, "notes_on_the_results": {"notes": ["Within 1.5 eV of the Fermi level the density of states, per eV and atom and averaged over about 0.1 eV, is highest (1.33) at +1.00 eV. Within 1.5 eV of the Fermi level it is lowest (0.16) at −1.00 eV.", "The remaining notes are on the crystal's structure and ground state.", "The magnetic order is undecided, since the lowest states are too close to rank with confidence. DFT often gives a metal weak moments that the real one lacks, so this one's may not be real."]}, "run_times": {"this_property": ["Our DFT code, r²SCAN single point with density of states (32 atoms, 90 k-points, 440-point k-mesh for the density of states, spin-polarised): 5.6 min on 16 vCPUs (AMD EPYC)."]}}